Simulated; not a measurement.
{"film": "amorphous In–Ga–Zn oxide (In:Ga:Zn = 2:3:1)", "defect": "an oxygen vacancy", "method": "Plane-wave PAW DFT in VASP 6.6.1, with the potentials In_d, Ga_d_GW, Zn, O and H, at 450 eV, in a periodic amorphous cell of about 72 metal atoms, made self-consistent at the one k-point (¼, ¼, ¼). Each run begins with a rough one in PBEsol, which in a charged cell gives a BRMIX warning, as it starts from neutral atoms. Every run is a single point at a structure that r²SCAN relaxed in our DFT code, in a cell that a learned potential had quenched. A defect's structure is a minimum from a search about one site. It needn't be the lowest there, nor its charge the stable one. The cell has one defect for about 100 O, and a uniform background cancels any charge. Its O are matched to the perfect film's by the least movement, which also names any vacant site, and a distance from the defect is from the nearest of that site and its H. The O K edge is the absorption of X-rays by one O's 1s electron, in the dipole approximation, as the mean of three polarisations. The cell is made self-consistent, without spin, with a whole 1s electron or half of one taken from that O and from the cell, in the meta-GGA r²SCAN or LAK. With that density held, the empty levels are found at four special k-points. A line's energy is its level, plus the cost in total energy of the whole hole in the same functional, plus one constant for each method, which puts crystalline ZnO's highest peak at 537.6 eV, the median of seven published spectra, which span 1.1 eV. Lines are Gaussians, 1 eV wide at half height, and there are no vibrations or excitations of a second electron. Everything is for 528 to 548 eV. The edge is where the cross-section first reaches 0.25 Mb, the mean energy is weighted by it, and a peak is a maximum that stands out by 3% of the highest. An initial-state shift is the depth of r²SCAN's 1s level with no hole, less the mean in the perfect cell. For that, the levels of the half of the atoms that lie furthest from the defect are aligned with the perfect cell's. The O is the hydroxyl's, or at a vacancy the one within 4 Å whose level the vacancy changes most, up or down. It's compared with the O at the same site of the perfect film. A film's spectrum would be the mean over all its O. In, Ga and Zn count as bonded to O within 2.65, 2.35 and 2.5 Å, and to H within 2.45, 2.2 and 2.25, and H to O within 1.3.", "film's_making": "The film is modelled by 8 cubic, periodic and stoichiometric cells of 174 atoms, with no surface and no hydrogen of their own. A learned potential cooled each from a melt, at 10 K/ps from 1,900 to 700 K, at no pressure. r²SCAN relaxed the cells to zero pressure, though a cube keeps a shear stress of about 1 GPa, and aged them: it put a vacancy (neutral, and +2) or a proton at each O, or a hydride beside each metal atom, relaxed, undid that and relaxed again, and kept any form that was over 0.04 eV lower with no O–O or metal–metal bond. A wider search can still find lower ones. A sputtered or ALD film isn't made so, and its structure may differ.", "known_errors": "At three sites in r²SCAN with a whole hole, a 3×3×3 mesh in place of the four k-points changed the cross-section by 1% on average, and moved the edge and peaks by at most 0.1 eV, though a faint peak can come or go. No larger cell was tried, and no second code has repeated a spectrum.", "lab_check": "Six measured peaks of crystalline β-Ga₂O₃, In₂O₃ and Mg(OH)₂ were compared with our nearest ones. On the scale that we had fixed beforehand, from the highest peaks of ZnO and MgO, r²SCAN's with a whole hole were 1.0 eV off on average, or 30% of the peaks' spacing, which misses our bar of 15%. That matched different peaks of MgO, so after seeing the spectra we set the scale here on ZnO alone. On it the miss is 0.5 eV (15%) with a whole hole in either functional, which is no fresh test. Half a hole does as well on the oxides, but gives no separate first peak in the hydroxide. The heights weren't checked, and we found no measured spectrum of a film like these or of a defect.", "series": "O K edges: oxygen vacancies in amorphous In–Ga–Zn oxide (In:Ga:Zn = 2:3:1)", "cell": {"name": "cell 4, site 163", "atoms_with_no_defect": "In24 Ga36 Zn12 O102", "side_Å": 13.04, "film's_density_g/cm³": 5.81}, "charge": "0", "metals_about_the_vacant_site_in_the_perfect_film": "In2GaZn", "atoms_within_4_Å_of_the_defect_or_described_below,_by_their_numbers_in_this_cell,_xyz_in_Å": "the vacant site: 0.00 0.00 0.00; Zn 68: 0.02 1.01 -1.00; In 0: 1.15 0.62 1.25; In 19: 0.34 -2.06 -0.92; O 172: -1.69 -1.49 -0.77; O 79: -2.00 1.45 -0.59; Ga 28: -2.69 -0.18 0.00; O 162: 1.73 -1.97 0.74; O 105: 2.04 -1.06 -1.69; O 111: -0.48 0.68 -2.88; O 128: 1.11 2.68 -0.84; O 142: -2.64 -0.63 1.80; O 169: 1.20 -0.34 3.11; O 90: 3.29 0.87 0.56; O 127: -1.44 2.24 2.24; Ga 27: -2.41 2.79 0.69; In 18: 3.56 -1.22 -0.13; O 157: 1.71 2.33 2.58; Zn 67: 2.91 2.61 -0.25; O 101: -0.05 -3.21 2.28; O 84: -0.77 -2.27 -3.13", "O": "atom 128", "is": "the most changed O within 4 Å", "neighbours_(and_how_many_O_each_metal_has)": "Ga at 1.81 Å (4 O), Zn at 1.90 Å (4 O), Zn at 2.00 Å (3 O)", "from_the_defect_Å": 3.02, "in_the_perfect_film": "Ga at 1.87 Å (4 O), Zn at 1.93 Å (4 O), Zn at 2.00 Å (5 O), In at 2.38 Å (5 O)", "moved_from_there_Å": 0.41, "initial-state_shift_in_r²SCAN_eV": -0.17, "of_which_the_change_from_the_perfect_film_eV": -0.87, "absorption_in_the_perfect_film": {"cross-section_in_Mb_at_every_0.5_eV_from_528_eV": {"r²SCAN, whole hole": "0.00 0.00 0.00 0.00 0.00 0.00 0.00 0.01 0.06 0.19 0.42 0.69 0.88 1.07 1.19 1.21 1.23 1.15 0.94 0.79 0.72 0.64 0.59 0.55 0.50 0.47 0.40 0.35 0.35 0.35 0.37 0.40 0.39 0.35 0.37 0.43 0.42 0.38 0.33 0.29 0.27", "r²SCAN, half a hole": "0.00 0.00 0.00 0.00 0.00 0.00 0.01 0.04 0.12 0.23 0.39 0.55 0.72 0.90 1.01 1.14 1.36 1.39 1.18 1.07 1.02 0.91 0.81 0.74 0.71 0.64 0.54 0.48 0.45 0.45 0.48 0.48 0.44 0.43 0.47 0.49 0.48 0.44 0.38 0.33 0.31", "LAK, whole hole": "0.00 0.00 0.00 0.00 0.00 0.00 0.00 0.02 0.08 0.21 0.44 0.69 0.88 1.09 1.20 1.20 1.19 1.07 0.87 0.73 0.69 0.62 0.57 0.54 0.49 0.45 0.38 0.33 0.33 0.34 0.35 0.39 0.39 0.35 0.36 0.40 0.41 0.37 0.32 0.29 0.27"}, "peaks_in_eV_(and_Mb)": {"r²SCAN, whole hole": "536.0 (1.23), 543.6 (0.41), 545.7 (0.43)", "r²SCAN, half a hole": "536.3 (1.42), 545.4 (0.49)", "LAK, whole hole": "535.2 (1.21), 543.7 (0.40), 545.8 (0.42)"}, "edge_eV": {"r²SCAN, whole hole": 532.64, "r²SCAN, half a hole": 532.55, "LAK, whole hole": 532.6}, "mean_energy_eV": {"r²SCAN, whole hole": 538.62, "r²SCAN, half a hole": 538.96, "LAK, whole hole": 538.56}}, "absorption_with_the_defect": {"cross-section_in_Mb_at_every_0.5_eV_from_528_eV": {"r²SCAN, whole hole": "0.00 0.00 0.00 0.00 0.00 0.02 0.08 0.14 0.22 0.32 0.44 0.61 0.78 0.89 1.11 1.27 1.18 1.04 0.91 0.77 0.67 0.55 0.44 0.39 0.40 0.45 0.44 0.39 0.35 0.35 0.36 0.37 0.39 0.40 0.44 0.46 0.45 0.40 0.37 0.36 0.35", "r²SCAN, half a hole": "0.00 0.00 0.00 0.00 0.03 0.07 0.11 0.17 0.24 0.30 0.41 0.55 0.63 0.76 1.00 1.19 1.28 1.27 1.21 1.13 0.96 0.73 0.58 0.53 0.58 0.61 0.57 0.48 0.44 0.43 0.43 0.44 0.45 0.48 0.52 0.53 0.48 0.44 0.42 0.42 0.40", "LAK, whole hole": "0.00 0.00 0.00 0.00 0.00 0.03 0.09 0.15 0.23 0.33 0.45 0.64 0.80 0.90 1.10 1.23 1.12 0.99 0.87 0.74 0.64 0.53 0.42 0.37 0.38 0.43 0.42 0.37 0.34 0.35 0.36 0.36 0.38 0.39 0.42 0.44 0.44 0.40 0.36 0.35 0.34"}, "peaks_in_eV_(and_Mb)": {"r²SCAN, whole hole": "535.5 (1.27), 540.7 (0.46), 545.6 (0.46)", "r²SCAN, half a hole": "536.2 (1.28), 540.4 (0.61), 545.3 (0.53)", "LAK, whole hole": "535.5 (1.23), 540.7 (0.43), 545.7 (0.45)"}, "edge_eV": {"r²SCAN, whole hole": 532.16, "r²SCAN, half a hole": 532.04, "LAK, whole hole": 532.11}, "mean_energy_eV": {"r²SCAN, whole hole": 538.66, "r²SCAN, half a hole": 538.92, "LAK, whole hole": 538.6}}, "change_from_the_perfect_film_eV": {"edge": {"r²SCAN, whole hole": -0.48, "r²SCAN, half a hole": -0.51, "LAK, whole hole": -0.48}, "mean energy": {"r²SCAN, whole hole": 0.05, "r²SCAN, half a hole": -0.04, "LAK, whole hole": 0.04}}, "run_times": ["r²SCAN ground state, with core levels and field gradients, in VASP, 2 runs (173 to 174 atoms): 665 to 728 s each on 16 vCPUs (AMD EPYC, Intel Xeon).", "r²SCAN single point with a core hole, and its absorption at that density, in VASP, 2 runs (173 to 174 atoms): 2,190 to 2,983 s each on 16 vCPUs (AMD EPYC, Intel Xeon).", "r²SCAN single point with half a core hole, and its absorption at that density, in VASP, 2 runs (173 to 174 atoms): 2,257 to 4,973 s each on 16 vCPUs (AMD EPYC, Intel Xeon).", "LAK single point with a core hole, and its absorption at that density, in VASP, 2 runs (173 to 174 atoms): 2,597 to 3,239 s each on 16 vCPUs (AMD EPYC).", "LAK ground state, with core levels and field gradients, in VASP, 2 runs (173 to 174 atoms): 785 to 1,098 s each on 16 vCPUs (AMD EPYC)."]}